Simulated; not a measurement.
{"formula": "La2Bi2O7", "space_group": "Fd-3m", "property": "electron–phonon coupling and superconductivity", "method": {"name": "An attempt at harmonic phonons and their coupling to the electrons by linear response in r²SCAN, without spin–orbit coupling", "program": "dft", "known_error": "In our tests, several metals that have been made had an imaginary phonon in PBEsol, and of the 48 that didn't, three had one in r²SCAN."}, "caution": "The crystal's structure or ground state is in some doubt; see the notes after the results.", "structure": {"origin_choice": 2, "cell": {"a": 11.169}, "sites": [["La", "16c", 0, 0, 0], ["Bi", "16d", 0.5, 0.5, 0.5], ["O", "8a", 0.125, 0.125, 0.125], ["O", "48f", 0.409, 0.125, 0.125]], "relaxed_in": "r²SCAN", "starting_structure": "a calculated one from the Materials Project"}, "values": {"electron_phonon_coupling_lambda": null, "superconducting_temperature_K": null}, "ground_state": {"method": "r²SCAN", "program": "dft", "energy_above_hull_meV_per_atom": 59, "magnetic_order": "none"}, "notes_on_the_results": {"notes": ["No value is given. In r²SCAN it has an imaginary harmonic phonon, of 47.7i meV at Γ. The crystal may distort, or be held by its atoms' own motion, or the functional may be wrong. Over the three modes of that frequency, O has 100% of the atoms' mean square displacement. Of the mean square motion between O and its nearest neighbours (La and Bi), 53% is along the bonds and the rest across them. Spin–orbit coupling is left out, which may matter with Bi.", "The remaining notes are on the crystal's structure and ground state.", "Learned potentials relaxed some other structures of this formula and put them higher, and DFT didn't calculate them, so one may still be lower.", "By the formula's charges, its Bi has a partly filled s shell, so in the real crystal those ions may split into two valences and open a gap. In our tests BaBiO₃, SrBiO₃ and BiO₂ were metals with one Bi site, but had gaps in lower forms with two."]}, "run_times": {"this_property": ["r²SCAN single point, 2 runs (22 atoms): 9 s (3×3×3 k-mesh) and 19 s (7×7×7 k-mesh) on 4 vCPUs (AMD EPYC).", "r²SCAN relaxation (22 atoms, 5×5×5 k-mesh, 2 steps): 6 s on 16 vCPUs (AMD EPYC).", "r²SCAN DFPT electron–phonon coupling with its ground state, Boltzmann resistivity and Eliashberg equations, stopped early after an imaginary phonon (22 atoms, 108 k-points, 4-point q-mesh): 4.1 min on 60 vCPUs (Intel Xeon).", "Together these used 4.1 vCPU-hours."]}}